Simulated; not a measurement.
{"formula": "Li2In2SiS6", "space_group": "Cc", "property": "band gap", "method": {"name": "HSE06, without phonons or spin–orbit coupling, but for the values that name the coupling", "program": "dft", "known_error": "In our tests on 150 semiconductors to which it gave 1 to 4 eV, HSE06 missed the measured gap by 0.3 eV on average, and was up to about 1 eV too narrow in ionic ones."}, "values": {"band_gap_eV": 3.26, "gap_type": "direct", "valence_top_at": "Γ", "conduction_bottom_at": "Γ", "least_direct_gap_eV": 3.26, "band_gap_with_spin_orbit_eV": 3.26}, "measured": ["The measured optical gap is 3.61 eV, at an unstated temperature, taken here to be of the form with space group Cc (quoted by Zhou et al., Inorganic Chemistry Frontiers, 2022).", "A measured optical gap includes the effect of vibrations, which usually narrow it, by as much as 1 eV in the widest gaps. The exciton's binding lowers it too, and only some calculations include that. It can lie above a calculated one where the gap is indirect or forbidden, or where it is read from a Tauc plot, which depends on the kind of transition that is assumed.", "Measured: band gap 3.61 eV."], "structure": {"cell": {"a": 12.17, "b": 7.077, "c": 12.15, "beta": 110.04}, "sites": [["Li", "4a", 0, 0.101, 0], ["Li", "4a", 0.2082, 0.2937, 0.6599], ["In", "4a", 0.0218, 0.4022, 0.3093], ["In", "4a", 0.344, 0.0694, 0.0046], ["Si", "4a", 0.2741, 0.2322, 0.2483], ["S", "4a", 0.0159, 0.2545, 0.4916], ["S", "4a", 0.2007, 0.2563, 0.0638], ["S", "4a", 0.2065, 0.0142, 0.7998], ["S", "4a", 0.2259, 0.4768, 0.3226], ["S", "4a", 0.3953, 0.2293, 0.6189], ["S", "4a", 0.4587, 0.2428, 0.3046]], "relaxed_in": "r²SCAN", "starting_structure": "a measured one from the Crystallography Open Database"}, "ground_state": {"method": "r²SCAN", "program": "dft", "energy_above_hull_meV_per_atom": 0, "band_gap_eV": 2.65, "magnetic_order": "none"}, "notes_on_the_results": {"notes": ["Spin–orbit coupling doesn't change the gap in r²SCAN on this structure, and so is taken not to change HSE06's."]}, "run_times": {"this_property": ["HSE06 single point with band energies (22 atoms, 24 k-points, bands at 2 k-points): 39 s on 32 vCPUs (AMD EPYC).", "r²SCAN+SOC single point with band energies (22 atoms, 24 k-points, with a search for the band edges over many further k-points): 1.8 min on 16 vCPUs (AMD EPYC).", "Together these used 50 vCPU-minutes.", "Of these, the runs added for a study of the band edges with spin–orbit coupling (methods run: r²SCAN+SOC) used 29 vCPU-minutes.", "A calculation may also rest on runs that weren't added for it."]}}